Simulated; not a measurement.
{"formula": "Y5Ge3", "space_group": "P6_3/mcm", "property": "optical response and colour of a metal", "method": {"name": "r²SCAN", "program": "dft", "known_error": "In our tests on 21 metals, its reflectance near 633 nm missed the measured one by 4 percentage points in the median, but by 19 to 28 in copper, TiN and AuAl₂, and in an earlier test by 38 in VN."}, "notes": ["The spectrum is that of independent particles, without local fields or spin–orbit coupling. The free electrons' damping isn't calculated, but taken as 0.1 eV. The transitions between bands are smeared by 0.1 eV, and their lifetimes, which would smooth peaks and dips, are left out.", "A reflectance is a flat surface's at normal incidence, and the colour is that of its mirror reflection in daylight. They and ε are means over polarisations. The film is free-standing and has that mean ε, and the sunlight is AM1.5G. The sphere is far smaller than the wavelength, and a value for a range is a mean over photon energy.", "The lowest plasmon is taken as the first energy at which ε₁ rises through zero with an ε₂ under 2, or under 5 if that zero is sharp. The strongest peak of energy loss can lie far higher. Over 8 eV ε₁ often grazes zero, so the plasmon can be many eV wide, and another zero could have counted. Its energy hasn't been tested against measurement."], "values": {"unscreened_plasma_energy_of_free_electrons_eV": 1.69, "polarisation_of_plasmon_and_onset": "none, as they are those of the mean ε", "lowest_plasmon_eV": 14.56, "interband_onset_eV": null, "reflectance_percent": {"450 nm": 48, "550 nm": 45, "633 nm": 47, "650 nm": 47}, "permittivity_at_633_nm": {"ε1": 6.4, "ε2": 17}, "interband_ε2": {"0.5 eV": 18, "0.75 eV": 19, "1 eV": 13, "1.25 eV": 14, "1.5 eV": 20, "2 eV": 17, "3 eV": 13, "5 eV": 9.6}, "colour_CIELAB": {"L*": 73, "a*": 3, "b*": -2, "C*": 3}, "sunlight_absorbed_by_an_opaque_piece_percent": 53, "daylight_through_a_10_nm_film_percent": 28, "width_of_hyperbolic_range_eV": 0.0, "absorption_of_a_small_sphere_in_water_um2_per_um3": {"400 to 700 nm": 14, "700 to 1350 nm": 4.5}, "mean_interband_ε2_from_800_to_2500_nm": 16}, "structure": {"cell": {"a": 8.496, "c": 6.442}, "sites": [["Y", "4d", "1/3", "2/3", 0], ["Y", "6g", 0.2429, 0, 0.25], ["Ge", "6g", 0.6069, 0, 0.25]], "relaxed_in": "r²SCAN", "starting_structure": "a calculated one from the Materials Project"}, "ground_state": {"method": "r²SCAN", "program": "dft", "energy_above_hull_meV_per_atom": 0, "magnetic_order": "none"}, "notes_on_the_results": {"notes": ["The free electrons' plasma energy is 1.69 eV (1.6 across c and 1.8 along c). The mean ε₁ first rises through zero at 0.47 eV, but with an ε₂ of 22 that is too damped to count as a plasmon. The lowest zero that is sharp, or has little loss, is the plasmon at 14.56 eV.", "Up to 8 eV, the mean ε₂ of the transitions between bands has a local peak of 22 at 1.6 eV. It is already over 1 at 0.3 eV, the lowest energy that is looked at, so no onset is given. A clear window, in which it stays under 1 just above the plasmon, is looked for only where the plasmon lies under 5 eV.", "At 633 nm, depending on the polarisation, it reflects 45% across c and 50% along c, a contrast of 5 points.", "The absorption of a small sphere of it in water has no strong, clear peak between 0.5 and 5 eV, but rises to 47 μm² per μm³ by 5 eV. The sphere's plasmon needs ε₁ near −3.5 and a small ε₂.", "From 2.74 eV to 4.06 eV, ε₁ is negative for one polarisation and positive for another, and that is the widest of several such stretches. But to count as hyperbolic it has to be larger in size than ε₂ in both, and no such range is 0.05 eV wide. Within that stretch it comes nearest at 3.72 eV, where ε is 3.1 + 9.2i across c and −3.0 + 7.4i along c."]}, "run_times": {"this_property": ["r²SCAN single point with independent-particle optics (16 atoms, 175 k-points, 161 empty bands): 46 min on 4 vCPUs (AMD EPYC)."]}}